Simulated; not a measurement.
{"formula": "Sc6Ru5Au", "space_group": "Immm", "property": "orbital make-up of the electronic states", "method": {"name": "r²SCAN, with Löwdin's projections of the states", "program": "our DFT code", "known_error": "In our tests on 61 crystals, our DFT code and VASP agreed within 0.05 eV on a centre and 1 point on a share nine times in ten, but another choice of orbitals often changes a share by 10 to 60% of itself, and typically moves a centre by 0.1 eV, or by 0.3 for an early metal's d and 0.7 for a metal's p."}, "notes": ["Our DFT code projects the states on free atoms' orbitals, made orthogonal by Löwdin's method, and our own script averages over energy, so counts and shares are approximate.", "A shell's centre is the mean energy of the middle 80% of its filled states, over all its element's atoms, and its marks are the means around their 10% and 90% points. Its count includes its share of the bonds, so a formally empty shell has one too.", "Energies are from the Fermi level, and states are counted down to −12 eV, or −17 for Sc 3d. A shell may have gaps between its marks, so its centre is a mean and needn't be a level. Weight in a distant band can pull a mark far out, and the centre too.", "Densities of states are of both spins, and are converged to about 5%, except beside narrow peaks and in dips. Those at the Fermi level are averaged over about 0.1 eV, so beside a steep edge they take in its tail.", "The rest of the states lies in shells that aren't named, such as most elements' outer s, or in no orbital, as between the atoms. Most metals' empty p shells aren't projected on, so their neighbours' counts and shares take in part of that weight.", "The d shell of Sc is wide enough to take in part of the neighbours' states, so its weight in the filled states and at the Fermi level can be too high.", "These states are calculated without spin–orbit coupling, which would split Au 5d."], "values": {"filled_shells": {"Sc 3d": {"electrons_per_atom": 1.8, "centre_eV": -1.86, "lower_mark_eV": -3.8, "upper_mark_eV": -0.4}, "Ru 4d": {"electrons_per_atom": 7.6, "centre_eV": -1.72, "lower_mark_eV": -3.0, "upper_mark_eV": -0.6}, "Au 5d": {"electrons_per_atom": 9.5, "centre_eV": -5.4, "lower_mark_eV": -5.5, "upper_mark_eV": -4.5}}, "states_at_the_fermi_level_per_eV_per_atom": 0.55, "mean_states_per_eV_per_atom_in_ranges_from_the_fermi_level": {"−1.5 to 0 eV": 1.27, "−0.3 to 0 eV": 0.57, "0 to 0.3 eV": 0.44, "0 to 1.5 eV": 0.37}, "shares_at_the_fermi_level_percent": {"Sc 3d": 41, "Ru 4d": 29, "Au 5d": 1, "the rest": 29}, "states_at_the_fermi_level_per_eV_per_atom_of_its_element": {"Sc 3d": 0.45, "Ru 4d": 0.38, "Au 5d": 0.076}}, "structure": {"cell": {"a": 4.556, "b": 6.456, "c": 13.604}, "sites": [["Sc", "4g", 0, 0.2372, 0], ["Sc", "8l", 0, 0.2566, 0.3287], ["Ru", "2b", 0, 0.5, 0.5], ["Ru", "4i", 0, 0, 0.167], ["Ru", "4j", 0.5, 0, 0.3356], ["Au", "2c", 0.5, 0.5, 0]], "relaxed_in": "r²SCAN", "starting_structure": "a calculated one from the Alexandria database"}, "ground_state": {"method": "r²SCAN", "program": "our DFT code", "energy_above_hull_meV_per_atom": 0, "magnetic_order": "none"}, "notes_on_the_results": {"notes": ["Within 1.5 eV of the Fermi level the density of states, per eV and atom and averaged over about 0.1 eV, is highest (2.24) at the lower end of that range. Within 1.5 eV of the Fermi level it is lowest (0.18) at +0.75 eV."]}, "run_times": {"this_property": ["Our DFT code, r²SCAN single point with density of states (12 atoms, 8×8×8 k-mesh, 15×15×15 k-mesh for the density of states): 60 s on 16 vCPUs (AMD EPYC)."]}}